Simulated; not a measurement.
{"step": "CCCH2CC(O)O* → CCH2CC(O)O* + C*", "face": "Ir(100)", "about": "Part of a network of reactions for the thermal atomic layer deposition of Ir on itself. The slab was cut from the crystal at rev-vdW-DF2's lattice (a = 3.859 Å), and is 7.7 Å thick, with its lowest 60% of atoms held. In rev-vdW-DF2 its surface energy is 22% above that of the lowest face that was tried, (111). In rev-vdW-DF2's tests of this slab with Cl, CO and an adatom, a finer k-mesh than the energies' moved an energy of adsorption by up to 0.009 eV (0.5%), a wider cell (where the site was the same) by 0.02 eV (0.9%), and more held layers by 0.06 eV (3.3%), where the percentages are of those energies' mean size. This face is as it was cut. A real clean Ir(100) takes on a denser, nearly hexagonal top layer, which many adsorbates undo, and which wasn't calculated.", "method": "Plane-wave PAW DFT in our DFT code. rev-vdW-DF2 made the structures and vibrations, from starts that learned potentials proposed, and r²SCAN+rVV10, optB88-vdW and RPBE are single points on those structures. optB88-vdW is close kin to rev-vdW-DF2, so their agreement shows little, and RPBE has no dispersion, so it binds large fragments too weakly. A star marks what is adsorbed. Each fragment is alone in its cell on a clean face, where a film that grows is crowded and rough. Energies are electronic, with no zero-point energy unless they say so. The slab is Ir80, with its lowest 48 atoms held, in a cell of 1.19 nm² by 25 Å, with a dipole correction. Its k-mesh is 2×2 shifted for structures and 3×3 shifted for energies, which are extrapolated from a Gaussian smearing of 0.2 eV. Each energy had a search for lower electronic states. rev-vdW-DF2's also tested for a magnet, and the other methods have spin only where it found one. Wavenumbers are with the slab held still, so by the reduced mass the stretch of a bond to one of its atoms is too low, by up to about half where that atom is much the lighter. Reactants and products are each at their lowest found, and apart, from runs that aren't among those timed here. Atoms count as bonded within 1.22 times the sum of their covalent radii plus 0.1 Å, and hollows of different stacking aren't told apart.", "search": "The learned potential PET-MAD began 18 scans and 40 guesses with the bonds half made, and refined the lowest, which it also tried at 24 other places. Another learned potential climbed from 32 copies of the lowest tops. DFT tried 1 of the lowest paths, and a lower one may exist. Moves between sites and conformers are taken to be faster than the step. One calculator jumped between all these structures, which is the likely cause of any warning on its trajectory's energy.", "known_errors": ["Against 15 barriers of small molecules on Ru, Rh, Ir and NiAl, derived from measurements (three are those of functionals that match molecular beams, one of them RPBE), the mean absolute error was 0.41 eV (46% of the mean size) in rev-vdW-DF2, 0.50 (55%) in r²SCAN+rVV10, 0.35 (39%) in optB88-vdW and 0.16 (18%) in RPBE. On average rev-vdW-DF2 put the 7 from the gas 0.56 eV (77%) too low, the 5 splittings on the surface 0.29 eV (31%) too low and the 3 recombinations 0.28 eV (22%) too high. In rev-vdW-DF2, 29 differences between them of over 0.2 eV (0.87 on average) were 58% off, and 86% had the right sign. So rev-vdW-DF2 missed our pass mark (0.2 eV and 25%, with differences under 50% off and 85% right in sign). RPBE met it. Trends between faces are barely tested. No measured case had a halogen, a precursor or a large ligand, or was on Mo or a silicide.", "A random 162 steps were searched again on PET-MAD alone, about three times as hard and from another seed. In rev-vdW-DF2 its top was over 0.1 eV lower (about 14% of a typical barrier) in 24, and that much higher in 11. Only 10 of the lower ones were converged saddles that lead to the products, and those were at most 0.5 eV lower.", "As a test of the program alone, VASP made r²SCAN+rVV10 single points on the same structures for 1099 steps of smaller fragments without spin. Its barriers differed from our DFT code's by a mean 0.004 eV (0.6% of their mean size), and by at most 0.03."], "outcome": "The top is a saddle that was converged on DFT's forces, with a negative curvature along its mode. DFT relaxations from its two sides gave the structures before and after it. Those could stop at 0.05 eV/Å, so either may be a shelf and no true minimum.", "top_above_the_reactants_eV": {"rev-vdW-DF2": 0.83, "r²SCAN+rVV10": 0.82, "optB88-vdW": 0.88, "RPBE": 0.84, "range": "0.06 eV, 7% of their mean size (0.06 eV without RPBE)"}, "reaction_energy_eV": {"rev-vdW-DF2": -0.57, "r²SCAN+rVV10": -0.68, "optB88-vdW": -0.55, "RPBE": -0.58, "range": "0.13 eV, 22% of their mean size (0.13 eV without RPBE)", "signs": "agree"}, "rates": {"about": "By transition-state theory, at kT/h over the highest in free energy of the top and the two sides, with no tunnelling, diffusion or count of equivalent paths. Where two fragments meet, a constant is per site, and is to be multiplied by both coverages. The adsorbate's atoms vibrate harmonically on a rigid slab, with imaginary modes and those under 50 cm⁻¹ raised to that, which understates the entropy of what is loosely bound.", "°C": [200, 300, 400], "forward": {"rev-vdW-DF2_zero_point_change_to_the_top_eV": -0.06, "rev-vdW-DF2_prefactor_over_the_top_at_300_°C_per_s": "7.8e+12", "log10_rate_constant_per_s": {"rev-vdW-DF2": [4.7, 6.2, 7.2], "r²SCAN+rVV10": [4.8, 6.2, 7.3], "optB88-vdW": [4.1, 5.7, 6.8], "RPBE": [4.6, 6.1, 7.1], "range": [0.7, 0.5, 0.5], "range_without_RPBE": [0.7, 0.5, 0.5]}}, "backward": {"rev-vdW-DF2_zero_point_change_to_the_top_eV": -0.03, "rev-vdW-DF2_prefactor_over_the_top_at_300_°C_per_s": "7.8e+12", "log10_rate_constant_per_s": {"rev-vdW-DF2": [-1.7, 0.9, 2.7], "r²SCAN+rVV10": [-2.8, 0.0, 1.9], "optB88-vdW": [-2.1, 0.6, 2.4], "RPBE": [-1.9, 0.7, 2.5], "range": [1.1, 0.9, 0.8], "range_without_RPBE": [1.1, 0.9, 0.8]}}}, "in_rev-vdW-DF2": {"apart": {"CCCH2CC(O)O*": "C to 2 Ir (×3); O to 2 Ir", "C*": "C to 4 Ir", "CCH2CC(O)O*": "C to 2 Ir (×2); O to 2 Ir"}, "along_the_path": {"before": {"eV_against_the_top_on_the_structures_mesh": -0.79, "parting_C1–C2_Å": 1.42, "bonded": "C to 4 Ir; C to 2 Ir (×2); O to 2 Ir"}, "top": {"eV_against_the_top_on_the_structures_mesh": 0.0, "parting_C1–C2_Å": 1.95, "bonded": "C to 4 Ir; C to 2 Ir (×2); O to 2 Ir"}, "after": {"eV_against_the_top_on_the_structures_mesh": -0.31, "parting_C1–C2_Å": 2.47, "bonded": "C to 5 Ir; C to 2 Ir (×2); O to 2 Ir"}}, "at_the_top": {"bonds_to_the_slab_Å": {"C1–Ir(s)": [2.05, 2.05, 2.14, 2.14], "C2–Ir(s)": [1.96, 1.96], "C6–Ir(s)": [2.09, 2.09], "O9–Ir(s)": [2.12, 2.12]}, "own_bonds_Å": {"C2–C3": 1.49, "C3–H4": 1.1, "C3–H5": 1.1, "C3–C6": 1.55, "C6–C7": 1.49, "C7–O8": 1.2, "C7–O9": 1.42}, "bader_charge_e": -1.33, "bader_charges_e": {"C1": -0.48, "C2": -0.23, "C3": 0.07, "H4": 0.06, "H5": 0.06, "C6": -0.24, "C7": 1.43, "O8": -1.07, "O9": -0.93}, "work_function_eV": {"clean": 5.81, "with_it": 5.87}, "d_band_centre_of_the_bonded_atoms_when_clean_eV": -2.02, "largest_move_of_a_slab_atom_Å": 0.18, "wavenumbers_cm-1": "321i 56 197 241 288 295 320 325 410 419 439 492 538 546 658 711 805 906 918 1026 1085 1106 1194 1401 1715 2927 2973", "structure_Å": "C1 0.00 0.00 0.84; C2 0.00 -1.85 1.44; C3 0.00 -2.91 2.49; H4 0.90 -2.88 3.13; H5 -0.90 -2.88 3.13; C6 0.00 -4.19 1.61; C7 0.00 -5.46 2.38; O8 -0.01 -5.55 3.58; O9 0.00 -6.65 1.61; Ir(s) 1.43 -1.44 0.16; Ir(s) 1.38 1.30 0.07; Ir(s) -1.43 -1.44 0.16; Ir(s) -1.38 1.30 0.07; Ir(s) 1.38 -4.15 0.03; Ir(s) -1.38 -4.15 0.03; Ir(s) 1.43 -6.86 0.06; Ir(s) -1.44 -6.86 0.06"}}, "run_times": ["a search for a fragment's poses with the learned potential PET-MAD (89 atoms): 669 s on 16 vCPUs (AMD EPYC).", "a search for a step's saddles with the learned potential PET-MAD (89 atoms): 874 s on 16 vCPUs (Intel Xeon).", "rev-vdW-DF2 search for a saddle and its ends in our DFT code, with the learned potential PET-MAD choosing the steps (89 atoms): 899 s on 16 vCPUs (Intel Xeon).", "rev-vdW-DF2 relaxation of a slab in our DFT code (80 atoms): 58 s on 16 vCPUs (Intel Xeon).", "rev-vdW-DF2 single point on a slab in our DFT code, with a search for lower electronic states, 3 runs (80 to 89 atoms): 29 to 641 s each on 16 vCPUs (AMD EPYC, Intel Xeon).", "r²SCAN+rVV10 single point on a slab in our DFT code, with a search for lower electronic states, 2 runs (80 to 89 atoms): 193 to 316 s each on 16 vCPUs (AMD EPYC, Intel Xeon).", "optB88-vdW single point on a slab in our DFT code, with a search for lower electronic states, 2 runs (80 to 89 atoms): 49 to 78 s each on 16 vCPUs (AMD EPYC).", "RPBE single point on a slab in our DFT code, with a search for lower electronic states, 2 runs (80 to 89 atoms): 56 to 101 s each on 16 vCPUs (AMD EPYC, Intel Xeon).", "searches for saddles and their ends with a learned potential, and not DFT (89 atoms): 18 s on one shared H100.", "rev-vdW-DF2 force constants of an adsorbate by finite differences in our DFT code, 2 runs (89 atoms): 531 to 2,034 s each on 16 vCPUs (AMD EPYC, Intel Xeon)."]}